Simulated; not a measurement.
{"formula": "HgC12N6H8Cl2", "space_group": "P-1", "property": "band gap", "method": {"name": "HSE06, without phonons or spin–orbit coupling, but for the values that name the coupling", "program": "dft", "known_error": "In our tests on 150 semiconductors to which it gave 1 to 4 eV, HSE06 missed the measured gap by 0.3 eV on average, and was up to about 1 eV too narrow in ionic ones."}, "notes": ["The change that spin–orbit coupling makes to the gap is from HSE06 made self-consistent with it.", "Coordinates of k are in the reciprocal axes of the conventional cell."], "structure": {"cell": {"a": 7.257, "b": 7.483, "c": 7.353, "alpha": 114.6, "beta": 93.12, "gamma": 109.71}, "sites": [["Hg", "1a", 0, 0, 0], ["C", "2i", 0.1537, 0.5106, 0.4182], ["C", "2i", 0.3265, 0.2845, 0.662], ["C", "2i", 0.3267, 0.4756, 0.8087], ["C", "2i", 0.334, 0.5222, 0.3335], ["C", "2i", 0.5013, 0.6604, 0.8792], ["C", "2i", 0.5017, 0.7152, 0.4123], ["N", "2i", 0.0045, 0.3179, 0.3567], ["N", "2i", 0.1513, 0.6938, 0.5614], ["N", "2i", 0.3323, 0.3383, 0.1882], ["H", "2i", 0.1957, 0.4827, 0.8704], ["H", "2i", 0.1938, 0.1368, 0.6032], ["H", "2i", 0.4987, 0.8592, 0.5325], ["H", "2i", 0.507, 0.8125, 0.9953], ["Cl", "2i", 0.1409, 0.8312, 0.1526]], "relaxed_in": "r²SCAN+rVV10", "starting_structure": "a measured one from the Crystallography Open Database"}, "values": {"band_gap_eV": 2.56, "gap_type": "direct", "valence_top_at": "zone-boundary point k = (0.5, 0, 0)", "conduction_bottom_at": "zone-boundary point k = (0.5, 0, 0)", "least_direct_gap_eV": 2.56, "band_gap_with_spin_orbit_eV": 2.53, "least_direct_gap_with_spin_orbit_eV": 2.53}, "ground_state": {"method": "r²SCAN+rVV10", "program": "dft", "energy_above_hull_meV_per_atom": 347, "band_gap_eV": 1.35, "band_gap_with_spin_orbit_eV": 1.33, "magnetic_order": "none"}, "notes_on_the_results": {"notes": ["The remaining notes are on the crystal's structure and ground state.", "Its volume ends 7% smaller and its cell's c ends 6% shorter than in the measured structure from which it began. The calculation leaves out thermal and zero-point expansion."]}, "run_times": {"this_property": ["HSE06 single point with band energies (29 atoms, 48 k-points, bands at 4 k-points): 26 s on 32 vCPUs (AMD EPYC).", "HSE06 single point with band energies (29 atoms, 18 k-points, bands at 1 k-point): 14 s on 16 vCPUs (AMD EPYC).", "HSE06+SOC single point with band energies (29 atoms, 18 k-points, bands at 1 k-point): 91 s on 16 vCPUs (AMD EPYC).", "Together these used 42 vCPU-minutes."]}}